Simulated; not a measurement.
{"formula": "NaRhSeS", "space_group": "R3m", "property": "refractive index and optical absorption", "method": {"name": "r²SCAN by independent particles, moved to HSE06's gap, without excitons, local fields, phonons or spin–orbit coupling", "program": "dft", "known_error": "In our tests on 54 crystals with direct gaps over 1.2 eV, it missed the refractive index measured below the gap by 3% on average, while Abbe numbers were about a quarter too high, and absorption near the edge was often only half the measured."}, "notes": ["The onsets share the error of HSE06's gap. In our tests on 13 compounds of Ru, Rh or Os without moments, to which it gave under 2.3 eV, HSE06's gap was always wider than the measured one, by 0.35 eV on average.", "Coordinates of k are in the reciprocal axes of the conventional cell."], "caution": "Some of these results are doubtful; see the notes after them.", "structure": {"cell": {"a": 3.674, "c": 19.879}, "sites": [["Na", "3a", 0, 0, 0], ["Rh", "3a", 0, 0, 0.1572], ["Se", "3a", 0, 0, 0.5559], ["S", "3a", 0, 0, 0.764]], "relaxed_in": "r²SCAN", "starting_structure": "a calculated one from the Alexandria database"}, "values": {"refractive_index_at_long_wavelengths": 3.08, "electronic_permittivity": 9.5, "refractive_index_at_589_nm": 3.98, "refractive_index_at_589_nm_by_polarisation": {"across c": 4.21, "along c": 3.51}, "birefringence_at_long_wavelengths": 0.511, "birefringence_at_589_nm": 0.693, "abbe_number": null, "onset_of_direct_absorption_at_1_per_μm_eV": 1.96, "onset_above_band_gap_eV": 0.2, "onset_of_direct_absorption_at_10_per_μm_eV": 2.27, "direct_absorption_at_589_nm_per_μm": 4.5, "efficiency_of_an_ideal_solar_cell_0.5_μm_thick_by_direct_absorption_percent": 20.5}, "ground_state": {"method": "r²SCAN", "program": "dft", "energy_above_hull_meV_per_atom": 38, "magnetic_order": "none"}, "notes_on_the_results": {"notes": ["Every transition is moved up by 0.85 eV, which makes the least direct gap 1.95 eV, as in HSE06. The band gap in HSE06 is 1.76 eV, and without phonons nothing is absorbed between the two.", "The transition across r²SCAN's least direct gap, at a point near k = (0, 0.24, 0.99), is weak: its Kane energy 2|p|²/m is 0.41 eV, as a mean over polarisations (0.07 across c and 1.1 along c). The first transition at that point whose mean Kane energy is 1 eV or more lies 1.15 eV higher.", "Some polarisation reaches 1 per μm at 1.95 eV, and at 2.06 eV all of them do, a spread of 0.11 eV. By axis, it is first reached at 2.06 eV across c and 1.95 eV along c.", "Up to 9 eV, the mean ε₂, smoothed by 0.1 eV, has peaks of 13 at 3.7 eV, 8.0 at 5.8 eV and 5.1 at 7.7 eV.", "Light of 589 nm lies above the direct gap, so the index there is the real part of a complex one, which we haven't tested and which can change fast with the wavelength. The mean index rises by 0.1432 from 656 to 486 nm, for an Abbe number of 20.9, which doesn't count, since the crystal absorbs at or near those wavelengths.", "Sunlight (AM1.5G) offers 20.7 mA/cm² above the band gap of 1.76 eV, of which a film 500 nm thick on a mirror, with no reflection at its front, absorbs 15.3 by direct transitions. With only the radiative loss of a perfect absorber with that gap, a film's efficiency would be 20.5%.", "The remaining notes are on the crystal's structure and ground state.", "At its size, the gap in r²SCAN is typically 20 to 40% too narrow, by our tests, and can be under half the real one."]}, "run_times": {"this_property": ["HSE06 single point with band energies (4 atoms, 256 k-points, bands at 5 k-points): 32 s on 16 vCPUs (Intel Xeon).", "r²SCAN single point with independent-particle optics (4 atoms, 256 k-points, 45 bands, k·p interpolation between the k-points): 21 s on 4 vCPUs (Intel Xeon).", "r²SCAN single point with independent-particle optics (4 atoms, 256 k-points, 1 k-point for the optics, 12 empty bands): 10 s on 4 vCPUs (Intel Xeon).", "Together these used 11 vCPU-minutes."]}}